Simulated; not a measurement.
{"material": "amorphous SiO₂/largely crystalline HfO₂ with an oxide layer of 75% Be and 25% Tb", "family": "dipole layers between amorphous silica and largely crystalline hafnia", "design": {"dopant": "Be", "codopant": "Tb", "share": 25}, "added_cations_1e14_per_cm2": {"Be": 5.44, "Tb": 1.81}, "method": "Learned potentials made this structure. NEP89 quenched the two films, and PET-MAD relaxed them, and then, with every mass set to 25 u, melted the middle of the stack at 5000 K, held it at 3200 K for 4.5 ps, cooled it to 1400 K in 9 ps and then to 100 K, and relaxed it. r²SCAN in our DFT code at 500 eV (PAW, Γ point, dipole correction) then relaxed it for up to 12 steps, towards 0.12 eV/Å. Atoms tagged 0 stayed where the potentials put them, and those tagged 2 moved as one body. The undoped stacks' and crystalline oxides' values were calculated beforehand in our DFT code, with the same PAW files. A threshold shift is the vacuum step of a blank, which is the same stack with a layer of HfO₂, less this stack's. The learned potential is poor for open 4f shells, so it melted Y in place of Tb, and only the DFT relaxation tells the two apart. There Tb is trivalent, with its 4f electrons held in the core, so their levels are left out of the gap.", "check_against_measurements": "This method missed its check: for six elements, differences between mean shifts were 0.32 V off, where 0.25 was allowed and predicting no change gives 0.44. That supports a large change's direction, and not its size. The other quantities are unchecked. No measured shift was compared for Be. No measured shift was compared for Tb.", "limits": "There is no silicon channel, gate metal or fixed charge, and the layer was put at the interface by hand. The potentials have no explicit long-range electrostatics. PET-MAD's energies favour large dipoles more than r²SCAN's do, so it probably exaggerates differences between layers. The slab's free faces can set its gap. The melt's height is fixed by an assumed volume for each oxide, which the added thickness mostly repeats.", "note": "This is one small glass. Its step scatters from glass to glass by 0.6 to 1.2 V, depending on the layer, so only the mean of many is a prediction. A state's shares are as our DFT code divides it among the atoms, and another division would give other shares.", "caution": "Some of these results are doubtful; see the notes after them.", "zero_of_the_shifts": "The blank only adds HfO₂ to HfO₂, which should shift nothing, yet its vacuum step lies 0.26 ± 0.05 V from that of the stack with no layer, for an unknown cause. So the zero of these shifts is unsure by about that much, and those from the blank were mostly more negative than the measured ones. This layer's mean shift is negative from the blank and positive from the stack with no layer, so the calculation doesn't show which way it moves a threshold.", "threshold_shift_of_all_cells_V": {"mean": -0.131, "standard_error": 0.073, "cells": 128, "mean_from_the_stack_with_no_layer": 0.133}, "r2SCAN": {"vacuum_step_hafnia_less_silica_eV": -0.339, "slab_gap_eV": 3.811, "highest_filled_state_shares": {"O": 0.95, "Si": 0.0, "Hf": 0.05, "Be": 0.0, "Tb": 0.0}, "lowest_empty_state_shares": {"O": 0.53, "Si": 0.07, "Hf": 0.31, "Be": 0.03, "Tb": 0.05}, "threshold_shift_V": -0.951, "largest_force_left_eV_per_angstrom": 0.08, "dopants": {"Be": {"effective_coordination_number": 3.24, "oxygen_bond_angstrom": 1.576, "share_of_its_oxygens_on_Si": 0.28, "share_of_its_oxygens_on_Hf": 1.0}, "Tb": {"effective_coordination_number": 4.47, "oxygen_bond_angstrom": 2.199, "share_of_its_oxygens_on_Si": 0.9, "share_of_its_oxygens_on_Hf": 0.3}}, "Si_O_Si_bridges": 39, "oxygens_on_one_Si": 17, "O_O_bonds": 0}, "structure_from_the_learned_potentials": {"cell_angstrom": [10.5, 10.5, 28.0], "elements": "O Si O Si O O O Si Si Si Si O O O O O O O Si O O O O O O O O Si Si O O O Si Si Si Si O O O O O Si O Si Si O O Si O O O Si Si Si O O Si O O O O O O O O O O Si Si O O Si O O O Hf Hf O O O O Hf Hf O O Hf O O O Hf Hf O Hf O O O O O O Hf Hf Hf O Hf Hf O O O O O O O O O Hf Hf Hf O O O O Hf Hf O O O Hf O O Hf O Hf Hf O Hf O O O O Hf O O O O O O O O Be Be O Tb O Tb Be O O Be Be Be O", "tags": "00011100100010000111001100100010110000110000111000011111110011111011111012211122112222122111112111222211121111111112222122222211112121212212222211111111111111111", "positions_angstrom": [[5.39, 8.342, 5.786], [2.246, 3.444, 5.87], [2.34, 6.485, 7.854], [3.815, 7.619, 11.02], [8.943, 5.352, 10.567], [6.227, 3.883, 14.469], [1.194, 2.421, 5.152], [0.856, 8.887, 6.368], [7.817, 4.038, 9.951], [4.861, 2.137, 6.484], [2.404, 6.354, 6.225], [0.125, 1.775, 7.477], [9.261, 10.01, 10.58], [1.341, 10.381, 5.931], [5.27, 7.155, 8.101], [6.27, 3.005, 6.496], [5.158, 4.375, 8.345], [3.495, 3.367, 10.194], [0.837, 0.264, 14.004], [8.354, 5.048, 13.169], [3.773, 2.955, 5.577], [7.704, 4.504, 8.38], [0.767, 8.918, 16.902], [0.722, 5.848, 16.82], [3.962, 6.274, 5.856], [1.108, 8.76, 7.966], [2.486, 7.946, 10.129], [6.443, 4.4, 7.349], [5.823, 9.786, 6.4], [7.312, 9.922, 5.811], [6.868, 0.156, 10.099], [1.628, 7.661, 5.63], [7.934, 4.057, 14.389], [5.763, 1.092, 10.794], [0.986, 2.712, 8.457], [5.941, 8.342, 8.957], [6.418, 5.698, 6.357], [5.719, 9.681, 8.028], [3.846, 8.228, 12.599], [2.868, 7.768, 15.141], [4.353, 1.982, 8.035], [0.433, 1.247, 5.974], [5.031, 0.62, 5.926], [8.786, 10.09, 6.363], [3.348, 8.888, 14.06], [5.09, 8.384, 10.343], [4.027, 6.076, 11.301], [1.553, 7.498, 8.867], [9.752, 8.802, 6.1], [9.444, 0.815, 5.512], [1.853, 4.984, 5.535], [2.831, 1.898, 10.781], [0.08, 5.201, 10.125], [7.793, 5.703, 11.82], [10.315, 9.569, 14.517], [0.21, 0.876, 12.696], [9.925, 8.929, 15.937], [5.946, 2.535, 10.012], [0.121, 3.906, 9.104], [8.699, 10.322, 7.979], [7.531, 8.307, 9.251], [6.747, 4.761, 10.991], [4.339, 1.562, 14.817], [0.297, 6.624, 9.391], [1.644, 1.763, 9.664], [2.088, 3.343, 7.469], [0.94, 5.032, 11.433], [8.189, 9.822, 9.448], [4.688, 3.101, 9.143], [8.562, 2.747, 10.444], [7.207, 7.132, 12.199], [5.295, 6.881, 6.5], [8.802, 5.886, 17.991], [7.79, 0.577, 22.844], [7.462, 9.327, 21.03], [4.782, 5.878, 18.626], [7.472, 0.743, 17.554], [0.905, 7.722, 19.186], [10.231, 0.582, 22.793], [4.934, 9.334, 20.834], [3.743, 0.539, 18.445], [2.779, 2.534, 15.294], [1.1, 4.077, 21.319], [2.539, 4.076, 22.846], [4.98, 7.582, 22.792], [8.936, 5.827, 22.419], [3.446, 4.211, 14.31], [7.79, 4.077, 22.848], [2.213, 2.327, 21.031], [10.069, 2.268, 18.821], [7.454, 7.534, 17.451], [2.536, 2.345, 12.268], [6.205, 1.734, 14.293], [6.116, 9.331, 17.242], [2.54, 0.576, 22.845], [6.944, 8.107, 15.231], [6.129, 2.425, 17.211], [0.837, 0.654, 19.177], [7.462, 2.329, 21.032], [3.685, 5.827, 22.42], [3.686, 9.326, 22.419], [6.35, 4.079, 21.32], [3.591, 7.776, 18.59], [7.578, 4.118, 17.715], [10.146, 9.455, 18.761], [2.212, 9.327, 21.031], [2.922, 2.817, 17.199], [3.651, 4.175, 19.029], [6.297, 1.178, 12.338], [1.008, 3.755, 19.06], [2.287, 10.015, 13.757], [8.845, 3.925, 19.316], [4.889, 9.308, 14.498], [6.13, 4.126, 19.189], [4.669, 2.328, 18.658], [1.099, 0.577, 21.32], [8.936, 2.328, 22.421], [10.231, 4.083, 22.79], [10.185, 2.334, 20.835], [6.094, 7.512, 19.163], [7.791, 7.577, 22.845], [1.1, 7.578, 21.317], [8.935, 9.327, 22.42], [2.54, 7.576, 22.843], [10.184, 9.336, 20.834], [10.184, 5.836, 20.834], [4.754, 9.413, 18.789], [8.812, 0.598, 19.062], [8.572, 8.292, 18.819], [1.858, 7.266, 17.467], [2.212, 5.826, 21.031], [5.956, 7.668, 13.672], [6.35, 7.577, 21.319], [6.154, 0.653, 19.184], [6.349, 0.577, 21.319], [8.476, 4.668, 15.761], [7.463, 5.826, 21.033], [10.231, 7.582, 22.79], [8.703, 2.39, 17.263], [3.685, 2.326, 22.421], [4.935, 2.333, 20.837], [4.98, 4.081, 22.792], [4.981, 0.579, 22.791], [4.934, 5.836, 20.836], [8.181, 2.515, 13.926], [9.256, 7.452, 16.032], [8.994, 9.915, 16.824], [1.167, 1.421, 15.096], [3.766, 6.56, 15.541], [9.715, 6.006, 16.62], [4.131, 0.85, 10.699], [8.85, 1.189, 11.88], [4.955, 6.228, 14.519], [2.84, 4.528, 12.157], [6.161, 9.479, 15.647], [3.528, 5.976, 16.904], [6.919, 0.356, 15.428], [2.345, 3.761, 18.338], [9.381, 5.387, 19.408], [4.907, 4.69, 14.534], [6.29, 5.796, 17.227]]}, "structure_after_r2SCAN": {"cell_angstrom": [10.5, 10.5, 28.0], "elements": "O Si O Si O O O Si Si Si Si O O O O O O O Si O O O O O O O O Si Si O O O Si Si Si Si O O O O O Si O Si Si O O Si O O O Si Si Si O O Si O O O O O O O O O O Si Si O O Si O O O Hf Hf O O O O Hf Hf O O Hf O O O Hf Hf O Hf O O O O O O Hf Hf Hf O Hf Hf O O O O O O O O O Hf Hf Hf O O O O Hf Hf O O O Hf O O Hf O Hf Hf O Hf O O O O Hf O O O O O O O O Be Be O Tb O Tb Be O O Be Be Be O", "tags": "00011100100010000111001100100010110000110000111000011111110011111011111012211122112222122111112111222211121111111112222122222211112121212212222211111111111111111", "positions_angstrom": [[5.39, 8.342, 5.786], [2.246, 3.444, 5.87], [2.34, 6.485, 7.854], [3.831, 7.594, 10.902], [8.962, 5.298, 10.452], [6.485, 3.962, 14.361], [1.194, 2.421, 5.152], [0.856, 8.887, 6.368], [7.785, 3.922, 9.922], [4.861, 2.137, 6.484], [2.404, 6.354, 6.225], [0.125, 1.775, 7.477], [9.267, 9.921, 10.574], [1.341, 10.381, 5.931], [5.27, 7.155, 8.101], [6.27, 3.005, 6.496], [5.158, 4.375, 8.345], [3.535, 3.37, 10.205], [0.952, 0.199, 13.738], [8.505, 5.155, 13.018], [3.773, 2.955, 5.577], [7.704, 4.504, 8.38], [0.964, 8.773, 16.485], [0.94, 5.742, 16.381], [3.962, 6.274, 5.856], [1.108, 8.76, 7.966], [2.491, 8.0, 10.088], [6.443, 4.4, 7.349], [5.823, 9.786, 6.4], [7.312, 9.922, 5.811], [6.88, 0.148, 10.096], [1.628, 7.661, 5.63], [8.164, 4.072, 14.169], [5.829, 1.135, 10.812], [0.986, 2.712, 8.457], [5.941, 8.342, 8.957], [6.418, 5.698, 6.357], [5.719, 9.681, 8.028], [3.859, 8.1, 12.482], [3.037, 7.729, 14.99], [4.353, 1.982, 8.035], [0.433, 1.247, 5.974], [5.031, 0.62, 5.926], [8.786, 10.09, 6.363], [3.478, 8.861, 13.906], [5.111, 8.425, 10.337], [4.068, 6.041, 11.015], [1.553, 7.498, 8.867], [9.752, 8.802, 6.1], [9.444, 0.815, 5.512], [1.853, 4.984, 5.535], [2.86, 1.912, 10.801], [0.096, 5.192, 10.109], [7.877, 5.712, 11.663], [10.438, 9.453, 14.119], [0.402, 0.844, 12.41], [10.112, 8.775, 15.541], [6.022, 2.557, 9.943], [0.121, 3.906, 9.104], [8.699, 10.322, 7.979], [7.532, 8.295, 9.198], [6.79, 4.692, 10.998], [4.464, 1.354, 14.562], [0.311, 6.627, 9.398], [1.678, 1.794, 9.669], [2.088, 3.343, 7.469], [0.959, 5.016, 11.414], [8.193, 9.797, 9.444], [4.706, 3.095, 9.137], [8.598, 2.661, 10.375], [7.318, 7.173, 11.891], [5.295, 6.881, 6.5], [9.055, 5.814, 17.664], [8.071, 0.456, 22.435], [7.743, 9.206, 20.622], [5.035, 5.756, 18.23], [7.749, 0.594, 17.18], [1.158, 7.606, 18.78], [10.512, 0.46, 22.384], [5.214, 9.212, 20.426], [3.992, 0.42, 18.076], [2.913, 2.38, 14.901], [1.38, 3.956, 20.91], [2.82, 3.954, 22.437], [5.261, 7.46, 22.384], [9.216, 5.706, 22.01], [3.71, 4.113, 14.138], [8.071, 3.956, 22.439], [2.493, 2.206, 20.623], [10.352, 2.156, 18.424], [7.7, 7.441, 17.087], [2.605, 2.382, 12.299], [6.343, 1.801, 14.392], [6.37, 9.24, 16.879], [2.821, 0.455, 22.437], [7.12, 8.014, 14.86], [6.313, 2.231, 16.614], [1.106, 0.536, 18.756], [7.743, 2.207, 20.623], [3.965, 5.705, 22.012], [3.966, 9.204, 22.01], [6.63, 3.957, 20.912], [3.853, 7.658, 18.175], [7.898, 4.048, 17.379], [10.416, 9.339, 18.365], [2.493, 9.206, 20.622], [3.147, 2.673, 16.794], [3.93, 4.034, 18.62], [6.358, 1.293, 12.324], [1.287, 3.646, 18.651], [2.429, 9.98, 13.56], [9.15, 3.827, 18.947], [5.033, 9.254, 14.272], [6.405, 3.922, 18.752], [4.923, 2.194, 18.237], [1.38, 0.456, 20.911], [9.217, 2.206, 22.012], [10.512, 3.961, 22.381], [10.466, 2.213, 20.426], [6.346, 7.395, 18.764], [8.071, 7.456, 22.436], [1.381, 7.456, 20.909], [9.216, 9.206, 22.011], [2.82, 7.454, 22.435], [10.465, 9.215, 20.425], [10.464, 5.714, 20.425], [4.992, 9.286, 18.402], [9.092, 0.488, 18.665], [8.821, 8.205, 18.436], [2.076, 7.13, 17.069], [2.493, 5.704, 20.622], [6.055, 7.663, 13.352], [6.63, 7.456, 20.911], [6.418, 0.583, 18.764], [6.63, 0.455, 20.91], [8.872, 4.619, 15.493], [7.743, 5.705, 20.624], [10.512, 7.461, 22.381], [8.909, 2.287, 16.904], [3.966, 2.205, 22.012], [5.215, 2.211, 20.428], [5.261, 3.96, 22.383], [5.262, 0.457, 22.383], [5.214, 5.714, 20.427], [8.372, 2.532, 13.739], [9.442, 7.308, 15.614], [9.204, 9.765, 16.44], [1.22, 1.315, 14.879], [3.958, 6.495, 15.243], [9.911, 5.848, 16.2], [4.186, 0.904, 10.687], [8.9, 1.142, 11.879], [5.077, 6.198, 14.179], [2.92, 4.605, 12.107], [6.391, 9.393, 15.307], [3.76, 5.81, 16.552], [7.21, 0.212, 15.03], [2.62, 3.632, 17.927], [9.677, 5.292, 19.041], [5.126, 4.675, 14.385], [6.55, 5.682, 16.843]]}, "notes_on_the_results": {"known_limit": "Where our DFT code holds a lanthanide's 4f shell in the core, it uses pslibrary's PAW files with an added f projector. That projector was set by agreement with VASP, so a repeat in VASP isn't wholly independent. "}, "run_times": ["melt and quench of 2 cells with the learned potential PET-MAD, 64 runs (161 atoms): 2,638 to 6,477 s each on 4 vCPUs (AMD EPYC, Intel Xeon).", "r²SCAN relaxation in our DFT code, 128 runs (161 atoms): 132 to 972 s each on 16 vCPUs (AMD EPYC, Intel Xeon).", "HSE06 single point in our DFT code, 4 runs (161 atoms): 801 to 875 s each on 16 vCPUs (AMD EPYC, Intel Xeon)."]}